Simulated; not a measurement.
{"formula": "Y3IrO7", "space_group": "P2_1/m", "property": "effective masses", "method": {"name": "r²SCAN without spin–orbit coupling or phonons, as the bare bands' conductivity masses, averaged over each edge's carriers at 300 K", "program": "The DFT code and BoltzTraP2 26.3.1"}, "notes": ["A carrier's mass is the harmonic mean over directions.", "The distance to the next band is the least at one k-point, among the states within 0.1 eV of the edge.", "Spin–orbit coupling on its heavy atoms can change the masses markedly.", "The moments are held in their order, which a real crystal may have lost at 300 K. Another order, even of nearly the same energy, can halve or double a heavy mass.", "Values are capped at 50 mₑ. A heavier mass is only rough, and the interpolation's noise can make it far too light.", "The remaining notes are on the crystal's structure and ground state.", "The magnetic orders were compared without spin–orbit coupling, which is strong on Ir, and can change which is lowest.", "r²SCAN can choose the wrong magnetic order, or give one to a crystal that really has none."], "caution": "Some of these results are doubtful; see the notes after them.", "structure": {"cell": {"a": 6.305, "b": 7.321, "c": 6.463, "beta": 109.98}, "sites": [["Y", "2a", 0, 0, 0], ["Y", "2e", 0.0707, 0.25, 0.5175], ["Y", "2e", 0.5177, 0.25, 0.0635], ["Ir", "2d", 0.5, 0, 0.5], ["O", "2e", 0.1475, 0.25, 0.8776], ["O", "2e", 0.4071, 0.25, 0.3964], ["O", "2e", 0.8949, 0.25, 0.1604], ["O", "4f", 0.189, 0.5393, 0.4566], ["O", "4f", 0.4226, 0.5352, 0.1747]], "relaxed_in": "r²SCAN", "starting_structure": "a guess, made by putting other elements into another crystal's structure, and relaxing or resizing it with learned potentials"}, "values": {"electron_mass_mₑ": 4.5, "electron_masses_by_direction_mₑ": {"along b": 2.5, "along a": 4.0, "normal to the ab plane": "over 50"}, "electron_density_of_states_mass_mₑ": 9.1, "effective_density_of_conduction_states_at_300_K_per_cm3": 6.9e+20, "distance_to_the_next_conduction_band_of_its_spin_eV": 0.0, "hole_mass_mₑ": 4.8, "hole_masses_by_direction_mₑ": {"along b": 2.4, "along c": 5.3, "normal to the bc plane": "over 50"}, "hole_density_of_states_mass_mₑ": 7.6, "effective_density_of_valence_states_at_300_K_per_cm3": 5.2e+20, "distance_to_the_next_valence_band_of_its_spin_eV": 0.0}, "ground_state": {"method": "r²SCAN", "program": "dft", "energy_above_hull_meV_per_atom": 11, "magnetic_order": "antiferromagnetic"}, "notes_on_the_results": {"notes": ["Electrons: 2.50 mₑ along b, 4.03 along a and 55 normal to the ab plane, with a harmonic mean of 4.50. Their density-of-states mass, with all bands and valleys, is 9.08 mₑ. At the edge's own wavevector, the next band of its spin lies 0.16 eV higher. Among the states within 0.1 eV of the edge, that vertical distance falls to zero.", "Holes: 2.41 mₑ along b, 5.33 along c and 57 normal to the bc plane, with a harmonic mean of 4.84. Their density-of-states mass, with all bands and valleys, is 7.56 mₑ. At the edge's own wavevector, the next band of its spin lies 0.03 eV lower. Among the states within 0.1 eV of the edge, that vertical distance falls to zero.", "The gap of these bands, 0.48 eV, is well under HSE06's, 1.74, but HSE06 can overstate the gaps of such compounds, so either may be the nearer.", "The real crystal may be a metal, without these band edges.", "The magnetic cell is twice as large as the crystal's primitive cell. That folds the bands, so the next band can be the same one, brought from another wavevector.", "The remaining notes are on the crystal's structure and ground state.", "The crystal's relaxation began in space group Cmcm with 22 atoms in the primitive cell, and didn't keep that symmetry.", "The crystal lies 11 meV per atom above another structure of this formula, one from Alexandria in space group Cmcm.", "Against the structure on which the magnetic orders were first compared, the lowest one's relaxation strains the crystal by up to 1.5% and shifts atoms by up to 0.12 Å.", "Without a U, the gap in r²SCAN of a compound with moments on an open d shell can be several times too narrow.", "By the formula's charges, its Ir has four 5d electrons, and in an octahedron spin–orbit coupling usually leaves such an ion with no moment (J = 0). So the real crystal may well have no moments on Ir, and no order of them. In our tests K₂OsBr₆ and Ba₂YIrO₆ kept their moments even with the coupling, though both are really non-magnetic (Warzanowski et al., doi:10.1103/PhysRevB.108.125120, 2023; and Hammerath et al., arXiv:1707.06027, 2017)."], "on_the_method": {"known_error": "We have no test on magnets or on bands as narrow as its electrons' and holes', whose masses depend strongly on the functional, and whose real carriers often hop as small polarons."}}, "run_times": {"this_property": ["r²SCAN single point with band energies, 8 runs (44 atoms, 75 k-points, spin-polarised): from 28 s (bands at 2 k-points) to 5.1 min (bands at 160 k-points) on 16 vCPUs (AMD EPYC), summing to 20 min.", "BoltzTraP2, band interpolation and Boltzmann transport (44 atoms, 16 bands, 520 irreducible k-points): 6 s on 4 vCPUs (Intel Xeon).", "Together these used 5.4 vCPU-hours."]}}